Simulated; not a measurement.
{"step": "H2* + I* → HI* + H*", "face": "θ-CuAl₂(001)", "about": "Part of a network of reactions for the thermal atomic layer deposition of CuAl2 on itself. The slab was cut from the crystal at rev-vdW-DF2's lattice (a = 6.044, c = 4.870 Å), and is 7.1 Å thick, with its lowest 55% of atoms held and Al outermost. In rev-vdW-DF2 it had the lowest surface energy of 29 endings of 9 low-index faces that aren't polar, each in its smallest cell, at chemical potentials midway between those of the film's equilibria with its two neighbouring solids. In rev-vdW-DF2's tests of this slab with Cl, CO and an adatom, a finer k-mesh than the energies' moved an energy of adsorption by up to 0.07 eV (5.8%), a wider cell (where the site was the same) by 0.02 eV (1.8%), and more held layers by 0.10 eV (8.0%), where the percentages are of those energies' mean size. The film is taken to be this form of the crystal, though it may grow in another, or be amorphous.", "method": "Plane-wave PAW DFT in our DFT code. rev-vdW-DF2 made the structures and vibrations, from starts that learned potentials proposed, and r²SCAN+rVV10, optB88-vdW and RPBE are single points on those structures. optB88-vdW is close kin to rev-vdW-DF2, so their agreement shows little, and RPBE has no dispersion, so it binds large fragments too weakly. A star marks what is adsorbed. Each fragment is alone in its cell on a clean face, where a film that grows is crowded and rough. Energies are electronic, with no zero-point energy unless they say so. The slab is Al64Cu24, with its lowest 48 atoms held, in a cell of 1.46 nm² by 25 Å, with a dipole correction. Its k-mesh is 3×3 for structures and 3×3 for energies, which are extrapolated from a Gaussian smearing of 0.2 eV. Each energy had a search for lower electronic states. rev-vdW-DF2's also tested for a magnet, and the other methods have spin only where it found one. Wavenumbers are with the slab held still, so by the reduced mass the stretch of a bond to one of its atoms is too low, by up to about half where that atom is much the lighter. Reactants and products are each at their lowest found, and apart, from runs that aren't among those timed here. For a metal complex that any cycle doses, a whole silane, H2, O2, O3 and N2O, that is only among the forms in which it lands from the gas. Atoms count as bonded within 1.22 times the sum of their covalent radii plus 0.1 Å, and hollows of different stacking aren't told apart.", "search": "The learned potential PET-MAD began 18 scans and 40 guesses with the bonds half made, and refined the lowest, which it also tried at 24 other places. Another learned potential climbed from 32 copies of the lowest tops. DFT tried 2 of the lowest paths, and a lower one may exist. Moves between sites and conformers are taken to be faster than the step. One calculator jumped between all these structures, which is the likely cause of any warning on its trajectory's energy.", "known_errors": ["Against 15 barriers of small molecules on Ru, Rh, Ir and NiAl, derived from measurements (three are those of functionals that match molecular beams, one of them RPBE), the mean absolute error was 0.41 eV (46% of the mean size) in rev-vdW-DF2, 0.50 (55%) in r²SCAN+rVV10, 0.35 (39%) in optB88-vdW and 0.16 (18%) in RPBE. On average rev-vdW-DF2 put the 7 from the gas 0.56 eV (77%) too low, the 5 splittings on the surface 0.29 eV (31%) too low and the 3 recombinations 0.28 eV (22%) too high. In rev-vdW-DF2, 29 differences between them of over 0.2 eV (0.87 on average) were 58% off, and 86% had the right sign. So rev-vdW-DF2 missed our pass mark (0.2 eV and 25%, with differences under 50% off and 85% right in sign). RPBE met it. Trends between faces are barely tested. No measured case had a halogen, a precursor or a large ligand, or was on Mo or a silicide.", "A random 162 steps were searched again on PET-MAD alone, about three times as hard and from another seed. In rev-vdW-DF2 its top was over 0.1 eV lower (about 14% of a typical barrier) in 24, and that much higher in 11. Only 10 of the lower ones were converged saddles that lead to the products, and those were at most 0.5 eV lower.", "As a test of the program alone, VASP made r²SCAN+rVV10 single points on the same structures for 1099 steps of smaller fragments without spin. Its barriers differed from our DFT code's by a mean 0.004 eV (0.6% of their mean size), and by at most 0.03."], "outcome": "On the lowest proposed path DFT couldn't converge this step's saddle, so the barrier is only an estimate, which may be too high or too low. The top is no stationary point: DFT relaxed it with its reacting coordinates held where PET-MAD's path was highest, and with springs on any other bond within the adsorbate that was about to part. ", "reaction_energy_eV": {"rev-vdW-DF2": 1.34, "r²SCAN+rVV10": 1.55, "optB88-vdW": 1.31, "RPBE": 1.31, "range": "0.24 eV, 17% of their mean size (0.24 eV without RPBE)", "signs": "agree"}, "in_rev-vdW-DF2": {"apart": {"H2*": "no bond to the slab", "I*": "I to 2 Al", "H*": "H to 1 Al", "HI*": "no bond to the slab"}, "at_the_top": {"bonds_to_the_slab_Å": {"H2–Al(s)": [1.61]}, "own_bonds_Å": {"H1–I3": 1.64}, "bader_charge_e": -0.79, "bader_charges_e": {"H1": -0.09, "H2": -0.71, "I3": 0.01}, "work_function_eV": {"clean": 4.06, "with_it": 4.12}, "largest_move_of_a_slab_atom_Å": 0.5, "wavenumbers_cm-1": "54i 40i 36 82 89 403 413 1714 2074", "structure_Å": "H1 0.00 0.00 4.68; H2 4.58 0.17 1.97; I3 0.01 -0.59 3.15; Al(s) 4.31 0.48 0.41"}}, "run_times": ["a search for a fragment's poses with the learned potential PET-MAD (90 atoms): 139 s on 16 vCPUs (AMD EPYC).", "a search for a step's saddles with the learned potential PET-MAD (91 atoms): 2,166 s on 16 vCPUs (AMD EPYC).", "rev-vdW-DF2 search for a saddle and its ends in our DFT code, with the learned potential PET-MAD choosing the steps, 2 runs (91 atoms): 679 to 3,171 s each on 16 vCPUs (AMD EPYC).", "rev-vdW-DF2 relaxation of a slab in our DFT code (88 atoms): 45 s on 16 vCPUs (AMD EPYC).", "rev-vdW-DF2 single point on a slab in our DFT code, with a search for lower electronic states, 3 runs (88 to 91 atoms): 29 to 416 s each on 16 vCPUs (AMD EPYC).", "r²SCAN+rVV10 single point on a slab in our DFT code, with a search for lower electronic states, 2 runs (88 to 91 atoms): 112 to 137 s each on 16 vCPUs (AMD EPYC).", "optB88-vdW single point on a slab in our DFT code, with a search for lower electronic states, 2 runs (88 to 91 atoms): 32 to 99 s each on 16 vCPUs (AMD EPYC).", "RPBE single point on a slab in our DFT code, with a search for lower electronic states, 2 runs (88 to 91 atoms): 34 to 52 s each on 16 vCPUs (AMD EPYC).", "searches for saddles and their ends with a learned potential, and not DFT (91 atoms): 23 s on one shared H100.", "rev-vdW-DF2 force constants of an adsorbate by finite differences in our DFT code (91 atoms): 546 s on 16 vCPUs (AMD EPYC)."]}